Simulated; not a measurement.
{"formula": "Fe2CoSi", "space_group": "F-43m", "property": "relaxed structure and ground state", "method": {"name": "MS2", "program": "VASP 6.6.1", "in_general": "The crystal is relaxed with density functional theory in VASP, a plane-wave PAW code, using MS2, a meta-GGA functional, with spin. DFT starts from a learned potential's guess (PET-MAD or PET-OMat) where that lies near the starting structure, and from the starting structure too where the guess goes far. A few collinear magnetic orders are tried wherever a moment survives, and the relaxation keeps the starting symmetry unless such an order lowers it. All this is at 0 K, for perfectly ordered crystals, without zero-point energy, spin–orbit coupling, a Hubbard U or long-range dispersion forces. VASP gives the energies, forces and stresses, and our own optimiser moves the atoms and the cell, with the stress corrected for the finite cutoff. In our tests, runs on one structure settled in states up to 0.17 eV per atom apart, and volumes were up to 8% too small.", "caveats": ["In our tests on magnetic metals, MS2's runs in VASP on one structure settled in states up to 0.17 eV per atom apart."]}, "values": {"volume_Å3_per_atom": 10.69, "density_g_per_cm3": 7.71, "formation_energy_eV_per_atom": -0.349, "band_gap_eV": 0.0, "magnetic_order": "ferromagnetic", "net_spin_moment_μB_per_formula_unit": 5.0, "largest_atomic_spin_moment_μB": 2.62}, "structure": {"cell": {"a": 5.552}, "sites": [["Fe", "4a", 0, 0, 0], ["Fe", "4c", 0.25, 0.25, 0.25], ["Co", "4b", 0.5, 0.5, 0.5], ["Si", "4d", 0.75, 0.75, 0.75]], "relaxed_in": "MS2", "starting_structure": "a calculated one from the Materials Project", "before_relaxation": {"space_group": "F-43m", "cell": {"a": 5.559}, "sites": [["Fe", "4a", 0, 0, 0], ["Fe", "4c", 0.25, 0.25, 0.25], ["Co", "4b", 0.5, 0.5, 0.5], ["Si", "4d", 0.75, 0.75, 0.75]]}}, "notes_on_the_results": {"notes": ["Relaxed Fe₂CoSi: space group F-43m, 4 atoms in the primitive cell, 10.69 Å³ per atom, 7.71 g/cm³", "Neighbours: Fe1 has 4 Fe at 2.40 Å, 4 Si at 2.40 Å and 6 Co at 2.78 Å. Fe2 has 4 Fe at 2.40 Å, 4 Co at 2.40 Å and 6 Si at 2.78 Å. Co has 10 Fe (4 at 2.40 and 6 at 2.78 Å) and 4 Si at 2.40 Å. Si has 10 Fe (4 at 2.40 and 6 at 2.78 Å) and 4 Co at 2.40 Å. The shortest Co–Co distance is 3.93 Å and Si–Si 3.93 Å.", "Formation energy: −0.349 eV per atom, from ferromagnetic bcc Fe (space group Im-3m), ferromagnetic fcc Co (space group Fm-3m, not its usual form) and Si (space group Fd-3m).", "Magnetism: ferromagnetic, with a net moment of 5.00 μB per formula unit (μ₀M = 1.362 T). The moments within atomic spheres, whose radii are about 0.4 of each atom's shortest bond and so grow with it, are Fe1 1.36, Fe2 2.62, Co 1.17, Si −0.05 μB.", "This is the lowest state found from 17 collinear starts. On the structure relaxed from parallel spins, rougher runs with fewer k-points give the states these energies in meV per Fe or Co atom, by the share of pairs that are opposed: parallel, 0; 1/4 of Fe1–Fe2 at 2.40 Å, 1/4 of Co–Fe2 at 2.40 Å and half of Co–Fe1 at 2.78 Å, +103; 1/4 of Fe1–Fe2 at 2.40 Å, 1/4 of Co–Fe2 at 2.40 Å and 1/3 of Co–Fe1 at 2.78 Å, +107; all of Fe1–Fe2 at 2.40 Å, all of Co–Fe2 at 2.40 Å and none of Co–Fe1 at 2.78 Å (0.8 to 1.1 μB on Fe), +210. With each relaxed and with the full k-points, the best other state lies 102 meV per Fe or Co atom higher. The list leaves out further states, from +186 up.", "Band gap (MS2): none, so it is a metal. The density of states at the Fermi level, averaged over about 0.1 eV, is 0.30 per eV per atom. Its spin polarisation is 100%, in favour of the majority spin. It is a half-metal: the minority spin has a gap of 0.77 eV, with the Fermi level 0.33 eV above the gap's lower edge."]}, "run_times": {"this_calculation": ["The learned potential PET-OMat, first guess at the structure, which DFT may not use (4 atoms): 11 s on 4 vCPUs (AMD EPYC).", "VASP, MS2 single point, 17 runs (light settings): from 81 s (4 atoms, 5×5×5 k-mesh, spin-polarised) to 24 min (4 atoms, 8×8×8 k-mesh, spin-polarised) on 4 vCPUs, summing to 2.7 h.", "VASP, MS2 single point, 2 runs (spin-polarised): 7.1 min (8 atoms, 500 k-points) and 13 min (16 atoms, 128 k-points, light settings) on 16 vCPUs (AMD EPYC).", "The learned potential PET-OMat, finite-difference Hessian to precondition DFT's relaxation, 4 runs: from 8 s (8 atoms) to 16 s (4 atoms) on 4 vCPUs (AMD EPYC), summing to 41 s.", "VASP, MS2 relaxation (4 atoms, 432 k-points, spin-polarised, 3 steps): 5.5 min on 4 vCPUs (Intel Xeon).", "VASP, MS2 relaxation, 3 runs (spin-polarised): from 12 min (4 atoms, 14×14×14 k-mesh, 3 steps) to 27 min (8 atoms, 216 k-points, 5 steps) on 16 vCPUs (AMD EPYC), summing to 54 min.", "VASP, MS2 single point with band energies (4 atoms, 14×14×14 k-mesh, bands at 113 k-points, spin-polarised): 6.4 min on 16 vCPUs (Intel Xeon).", "Together these used 33 vCPU-hours."]}}